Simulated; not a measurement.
{"formula": "MgS", "space_group": "R3m", "property": "large polarons", "method": {"name": "r²SCAN, by Fröhlich's model and Feynman's solution of it, from the band masses, the Born charges and the vibrations at Γ", "program": "dft", "known_error": "In our tests on six simple semiconductors and halides, the electrons' coupling lay within 20% of the value that follows from measurements in five (listed by Devreese, arXiv:cond-mat/0004497) and was half of it in CuCl (whose measured phonon we took from memory), and holes, edges of d or f bands and compounds of Pb, Bi or Po weren't tested."}, "notes": ["Masses are in electron masses, at the polar phonons' energy from each band edge, and α is the Fröhlich coupling. The model leaves out short-range forces, which can trap a carrier whatever its α.", "The remaining notes are on the crystal's structure and ground state.", "The gap in r²SCAN is typically 20 to 30% too narrow, by our tests."], "values": {"electron_frohlich_coupling": 0.901, "electron_polaron_binding_meV": 49, "electron_polaron_mass_m_e": 0.33, "hole_frohlich_coupling": 2.25, "hole_polaron_binding_meV": 125, "hole_polaron_mass_m_e": 3.0, "mean_longitudinal_polar_phonon_meV": 54}, "structure": {"cell": {"a": 4.015, "c": 39.012}, "sites": [["Mg", "3a", 0, 0, 0], ["Mg", "3a", 0, 0, 0.1662], ["Mg", "3a", 0, 0, 0.4164], ["Mg", "3a", 0, 0, 0.5831], ["S", "3a", 0, 0, 0.1033], ["S", "3a", 0, 0, 0.3536], ["S", "3a", 0, 0, 0.5201], ["S", "3a", 0, 0, 0.937]], "relaxed_in": "r²SCAN", "starting_structure": "a calculated one from the Alexandria database"}, "ground_state": {"method": "r²SCAN", "program": "dft", "energy_above_hull_meV_per_atom": 27, "magnetic_order": "none"}, "notes_on_the_results": {"notes": ["ε∞ is 3.76 and ε₀ is 6.28, and 1/ε∞ − 1/ε₀, as a mean over directions, is 0.107. The longitudinal polar modes that screen most lie at about 54 meV.", "Electrons, at Γ: the conductivity mass is 0.28, and α uses ⟨√m⟩² = 0.28. Summed over the polar modes, α is 0.90, and with a mean phonon of 54 meV the length √(ħ/2mω) is 16.0 Å. The polaron is bound by 48.8 meV, and its mass is 0.33.", "Holes, at Γ: the conductivity mass is 1.7, and α uses ⟨√m⟩² = 1.8. Summed over the polar modes, α is 2.25, and with a mean phonon of 54 meV the length √(ħ/2mω) is 6.4 Å. The polaron is bound by 125 meV, and its mass is 3.0. With the band's anisotropy, the coupling adds to the polaron's mass, to first order, as α = 2.93 would in a round band. By direction and band, the masses run from about 0.37 to 4.9 or more, so one mass stands for them only roughly.", "Each band within 0.12 eV of an edge is calculated out to 0.4 Å⁻¹ from it, and interpolated smoothly between the calculated directions. The conductivity mass is from the carriers' mean squared speed in those bands, by Boltzmann's weights. Their kT is set to two fifths of the phonons' energy, so that a parabolic band's current would be carried at that energy.", "For the coupling and the range of masses, a band is taken as a parabola in each direction, which understates α and the polaron's mass where it flattens further out. Where it doesn't reach the phonons' energy, the parabola is fitted where it comes nearest to that, and is rough. In the coupling, a split-off band counts by its Boltzmann factor at 300 K, or is left out if it's over 0.04 eV away and flat in some direction. A polaron's mass is the conductivity mass times the factor that Feynman's whole solution gives for the ellipsoid that best fits its band.", "The remaining notes are on the crystal's structure and ground state.", "The crystal lies 27 meV per atom above another structure of this formula, a measured one (COD 9008672) in space group Fm-3m."]}, "run_times": {"this_property": ["r²SCAN DFPT Γ-point phonons, permittivity and Born charges with their ground state (8 atoms, 64 k-points, further k-points of its own for the field's response): 19 s on 16 vCPUs (AMD EPYC).", "r²SCAN single point with band energies (8 atoms, 64 k-points, bands at 56 k-points): 13 s on 4 vCPUs (AMD EPYC).", "Together these used 5.9 vCPU-minutes."]}}